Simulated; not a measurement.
{"formula": "B0.964Sb0.036N", "space_group": "P6_3/mmc", "property": "random alloy", "of": {"alloy": "B1-xSbxN", "x": 0.036}, "method": {"name": "r²SCAN+rVV10 on a special quasirandom cell of 112 atoms, at 0 K and without the entropy of mixing; the gap is HSE06's without spin–orbit coupling, self-consistent on one k-point, plus what a dense mesh adds in the end members, and with degenerate band edges averaged", "program": "The DFT code, and icet 4.0 for the arrangement", "known_error": "In our tests on crystals other than halides to which it gave 4 to 6 eV, HSE06 missed 14 measured band gaps by 0.4 eV on average, nearly always too narrow, and 28 edges of absorption by as much, either way."}, "notes": ["In our tests two codes' mixing energies differed by up to 1.3 meV per atom, which here would be 0.08 eV in the interaction parameter.", "The cell holds only 2 Sb atoms, so it is a rough stand-in for a random alloy.", "The distances are means over each shared site's 3 nearest atoms in the structure that is given, and leave out any bond that the cell has formed since.", "Coordinates of k are in the reciprocal axes of the conventional cell."], "caution": "Some of these results are doubtful; see the notes after them.", "values": {"band_gap_eV": 4.61, "band_gap_with_spin_orbit_eV": 4.61, "gap_type": null, "bowing_at_this_x_eV": null, "end_members_gaps_in_this_structure_eV": {"BN": 5.52}, "mixing_energy_meV_per_atom": 24.1, "interaction_parameter_eV_per_shared_site": 1.401, "formation_energy_eV_per_atom": -1.302, "density_g_per_cm3": 2.46, "volume_Å3_per_atom": 9.72, "volume_above_vegards_law_percent": 6.3, "mean_lengths_of_the_given_structures_bonds_Å": {"B–N": 1.45, "Sb–N": 2.0}}, "structure": {"cell": {"a": 2.506, "c": 7.153}, "sites": [[{"B": 0.964, "Sb": 0.036}, "2c", "1/3", "2/3", 0.25], ["N", "2d", "1/3", "2/3", 0.75]], "relaxed_in": "r²SCAN+rVV10", "starting_structure": "one between the relaxed BN and SbN, both begun in the structure of BN, which is a measured one from the Crystallography Open Database"}, "ground_state": {"method": "r²SCAN+rVV10", "program": "dft", "energy_above_hull_meV_per_atom": 58}, "notes_on_the_results": {"notes": ["The cell didn't keep the structure that is given, since its atoms moved up to 1.2 Å from their sites, so its values are those of a distorted form.", "The valence top has only 4% of its weight near k = (0.39, 0.22, 0) and the conduction bottom has only 38% of its weight at M. So the gap is neither direct nor indirect, and may be that of an impurity level within BN's gap.", "The bowing has no value, since the end members' structures differ too much.", "SbN keeps this space group, but differs much from BN in its atoms' places or its cell's shape, and the mixing energy and Vegard's law are taken from that form.", "By a learned potential, SbN would distort in this structure and gain 506 meV per atom. Its energy and volume leave that out, while the alloy's cell was free to distort, so the mixing energy may be too low, and the departure from Vegard's law may be the distortion's.", "Among measured and predicted phases the hull is of BN (P6_3/mmc), solid N2 (P4_2/mnm) and Sb, and lies 34 meV per atom below those end members.", "The structure is the supercell's average, in BN's symmetry, and the atoms lie up to 1.19 Å from its sites. A learned potential took the relaxation's first steps, and DFT finished it.", "The formation energy is relative to α-rhombohedral B, rhombohedral Sb and N₂ molecules."]}, "run_times": {"this_property": ["r²SCAN+rVV10 single point, 2 runs (4 atoms): 3 s (224 k-points) and 4 s (324 k-points, spin-polarised) on 4 vCPUs.", "r²SCAN+rVV10 relaxation, 3 runs (4 atoms): from 6 s (324 k-points, 2 steps) to 31 s (324 k-points, 10 steps) on 4 vCPUs (Intel Xeon), summing to 43 s.", "r²SCAN+rVV10 single point with band energies, 3 runs (4 atoms, 324 k-points): from 4 s (bands at 38 k-points) to 5 s (bands at 140 k-points) on 4 vCPUs (Intel Xeon), summing to 13 s.", "The learned potential PET-MAD, first guess at the structure, which DFT may not use (4 atoms): 13 s on 4 vCPUs (AMD EPYC).", "r²SCAN+rVV10 single point, 4 runs (4 atoms): from 5 s (147 k-points, spin-polarised) to 6 s (224 k-points) on 4 vCPUs (AMD EPYC), summing to 22 s.", "r²SCAN+rVV10 relaxation, 7 runs (4 atoms): from 6 s (180 k-points, 4 steps) to 22 s (500 k-points, spin-polarised, 13 steps) on 4 vCPUs (AMD EPYC), summing to 1.7 min.", "r²SCAN+rVV10 relaxation (112 atoms, 2×2×2 k-mesh, 7 steps): 34 s on 16 vCPUs (AMD EPYC).", "r²SCAN+rVV10 single point with band energies, 5 runs (4 atoms): from 4 s (28 k-points, bands at 8 k-points) to 6 s (384 k-points, bands at 63 k-points) on 4 vCPUs (AMD EPYC), summing to 26 s.", "r²SCAN+rVV10 single point with band energies, 2 runs: 6 s (4 atoms, 384 k-points, bands at 739 k-points) and 54 s (112 atoms, 1 k-point, bands at 27 k-points) on 16 vCPUs (AMD EPYC).", "The learned potential PET-MAD, relaxations of the shaken end members, with the choice of their supercell (112 atoms): 4.6 min on 4 vCPUs (AMD EPYC).", "HSE06 single point with band energies, 3 runs (4 atoms, bands at 8 k-points): from 6 s (192 k-points) to 13 s (294 k-points) on 16 vCPUs (AMD EPYC), summing to 25 s.", "icet and the learned potential PET-MAD, search for a special quasirandom structure, and its relaxation to start DFT from (112 atoms): 3.6 min on 4 vCPUs (AMD EPYC).", "r²SCAN+rVV10+SOC single point with band energies (4 atoms, 28 k-points, bands at 8 k-points): 6 s on 4 vCPUs (AMD EPYC).", "r²SCAN+rVV10+SOC single point with band energies (112 atoms, 1 k-point, bands at 2 k-points): 33 s on 16 vCPUs (AMD EPYC).", "HSE06 single point with unfolded bands (112 atoms, 1 k-point, bands at 5 k-points): 6.4 min on 16 vCPUs (AMD EPYC).", "Together these used 3.2 vCPU-hours.", "Its runs, timed or not, include those on its pure end members."]}}